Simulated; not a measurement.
{"molecule": "WHCl", "what": "The cross section and rate for the ionisation of chlorohydridotungsten by electrons, with its polarisability, in the gas", "formula": "HClW", "about": "Each species is calculated as one molecule in vacuum, in its lowest form found. Molecules are chosen to fill series, and some have never been made.", "series": ["The ions of MHCl, in the gas", "The ions of WClX, in the gas", "The ions of WHX, in the gas", "The ions of WHₙCl, in the gas", "The ions of WH₂₋ₙClₙ, in the gas", "The ions of WHClₙ, in the gas"], "method": {"structure": "The lowest form found of the neutral, a quintet, from starts that the learned potential OrbMol-v2 proposed. It was relaxed in ωB97X-D3(BJ), in PySCF.", "cross_section": "The binary-encounter-Bethe (BEB) model of Kim and Rudd (Phys. Rev. A 50, 3954), a formula with no fitted constant, on the binding and kinetic energies of Hartree–Fock orbitals from PySCF 2.15.1. Those are in def2-TZVP. The level with the largest share (95%) of the orbital that ωB97X-D3(BJ)'s ion lacks is moved to ωB97M-V's vertical ionisation energy, as is any that lies above that, and the others keep Hartree–Fock's energies, which are often too deep. The rates depend strongly on those levels, so they're rougher than the peak. It's the total over all the ions that a collision gives, but leaves out excitation followed by autoionisation. Orbitals of like energies are listed together. Atoms beyond Ne have that basis uncontracted, and SBKJC core potentials, after Huo and Kim (Chem. Phys. Lett. 319, 576). Ionisation from those cores is left out.", "on_G₀W₀'s_levels": "The same sum, on ωB97X-D3(BJ)'s orbitals in that basis, with their binding energies from PySCF's G₀W₀ (density-fitted, by analytic continuation), and with no level moved. Each estimates a band of the photoelectron spectrum, without spin–orbit coupling, though beyond about 20 eV a real band often breaks up into satellites. Levels that DFT puts deeper than 40 eV only keep DFT's energies, and are marked so. A level's make-up is Löwdin's, in the free atoms' orbitals. Each spin has levels of its own, which only roughly stand for the ion's multiplets.", "dipole_and_polarisability": "ωB97M-V without its VV10 term, in PySCF, with all electrons in x2c-TZVPPall and diffuse functions. The polarisability is the electronic part alone, from the dipole in small static fields."}, "checks_against_measurements": ["On 1 measured peak cross section of a transition metal's compound, BEB on Hartree–Fock's levels is off by 0.30 Å² (2.0%), but that is too few to judge. BEB on G₀W₀'s levels is off by 9.7%.", "The rates, and the cross sections away from the peak, aren't checked.", "On 23 measured first photoelectron bands of transition metals' compounds (mostly closed shells), G₀W₀ is off by a mean of 0.25 eV (2.6%) and at most 0.7 eV, which passes the limit of 5% that was set beforehand. Their deeper levels aren't checked.", "On 16 measured polarisabilities (of hydrides, halides, three metallocenes and OsO4), ωB97M-V is off by a mean of 0.31 Å³ (3.6%), which passes the limit of 6% that was set beforehand, as do its trends. It had no case like this one, so this counts as unchecked."], "vertical_ionisation_energy_eV": {"ωB97M-V": 8.37, "PBE0-D3(BJ)": 8.41, "r²SCAN-D4": 8.37, "B2GP-PLYP-D3(BJ)": 8.3, "CCSD(T)": 8.34}, "Hartree–Fock_orbitals_[binding_eV,kinetic_eV,electrons]": [[9.7, 28.3, 1], [9.7, 41.1, 1, "moved to the ionisation energy"], [10.4, 40.4, 1], [10.6, 43.9, 1], [12.0, 19.4, 1], [12.2, 23.6, 1], [12.5, 22.2, 2], [13.1, 25.3, 1], [13.4, 26.7, 1], [14.0, 24.8, 2], [28.8, 15.6, 2], [50.1, 51.1, 2], [51.2, 49.9, 1], [56.1, 48.9, 3], [91.5, 37.0, 1], [95.4, 36.0, 1]], "BEB_cross_section_Å²": {"10 eV": 0.167, "12 eV": 0.65, "15 eV": 2.11, "20 eV": 4.5, "30 eV": 7.22, "50 eV": 9.01, "70 eV": 9.21, "100 eV": 8.74, "200 eV": 6.75, "500 eV": 3.89, "1000 eV": 2.34}, "its_peak": {"eV": 66, "Å²": 9.22}, "BEB_rate_coefficient_for_Maxwellian_electrons_m³_per_s": {"kT = 2 eV": {"value": 3.8e-16, "with_the_methods'_highest_and_lowest_ionisation_energies": [3.8e-16, 3.9e-16]}, "kT = 3 eV": {"value": 2.8e-15, "with_the_methods'_highest_and_lowest_ionisation_energies": [2.8e-15, 2.8e-15]}, "kT = 5 eV": {"value": 1.6e-14, "with_the_methods'_highest_and_lowest_ionisation_energies": [1.6e-14, 1.6e-14]}, "kT = 10 eV": {"value": 7.5e-14, "with_the_methods'_highest_and_lowest_ionisation_energies": [7.5e-14, 7.6e-14]}}, "on_G₀W₀'s_levels": {"G₀W₀_levels_[binding_eV,kinetic_eV,electrons,make-up]": [[8.3, 42.3, 1, "76% W 5d, 21% Cl 3p"], [8.9, 30.7, 1, "52% W 5d, 34% W 6s"], [8.9, 41.7, 2, "94% W 5d"], [11.2, 20.4, 1, "50% H 1s, 29% Cl 3p"], [11.6, 22.1, 1, "41% H 1s, 31% Cl 3p"], [11.9, 22.8, 2, "82% Cl 3p"], [12.4, 24.7, 2, "70% Cl 3p, 24% W 5d"], [13.1, 24.6, 1, "76% Cl 3p"], [13.4, 25.2, 1, "70% Cl 3p"], [24.4, 15.7, 2, "91% Cl 3s"], [46.8, 50.7, 2, "100% W 5p", "DFT's"], [47.6, 49.8, 1, "98% W 5p", "DFT's"], [49.6, 49.5, 3, "99% W 5p", "DFT's"], [83.2, 37.4, 1, "99% W 5s", "DFT's"], [85.0, 36.9, 1, "99% W 5s", "DFT's"]], "BEB_cross_section_Å²": {"10 eV": 0.408, "12 eV": 1.14, "15 eV": 3.0, "20 eV": 5.61, "30 eV": 8.54, "50 eV": 10.3, "70 eV": 10.5, "100 eV": 9.86, "200 eV": 7.52, "500 eV": 4.3, "1000 eV": 2.57}, "its_peak": {"eV": 62, "Å²": 10.5}, "BEB_rate_coefficient_for_Maxwellian_electrons_m³_per_s": {"kT = 2 eV": 6.1e-16, "kT = 3 eV": 4e-15, "kT = 5 eV": 2.1e-14, "kT = 10 eV": 9.2e-14}, "agreement": "Its first level, at 8.31 eV, is 1% below ωB97M-V's vertical ionisation energy without its spin–orbit shift. Its peak is 14% above that on Hartree–Fock's levels, and its rate at kT = 3 eV is 44% above theirs."}, "in_ωB97M-V": {"dipole_moment_D": 2.45, "mean_polarisability_Å³": 9.67}, "atoms_in_ωB97X-D3(BJ)_Å": "W 0.000 0.000 0.000; H -0.337 -1.686 0.112; Cl 1.810 0.907 1.017", "run_times": ["ωB97X-D3(BJ) relaxations of a neutral species, with its vibrations, and its single points in four functionals and with spin–orbit coupling, and its ions at that structure, its Hartree–Fock orbitals and its dipole in small fields, in PySCF (3 atoms): 432 s on 4 vCPUs (AMD EPYC).", "ωB97X-D3(BJ) single points of a neutral and its cation, with the neutral's Hartree–Fock orbitals and G0W0 levels, in PySCF (3 atoms): 15 s on 4 vCPUs (AMD EPYC)."]}